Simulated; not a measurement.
{"material": "amorphous Zr₆₃Si₂₉Ti₈ oxide", "family": "optical oxide films and glasses", "design": {"base": "Zr", "second": "Ti", "second_percent": 8, "third": "Si", "third_percent": 29, "fourth": null, "fourth_percent": 0}, "nominal_atomic_percent": {"O": 66.67, "Si": 9.67, "Ti": 2.67, "Zr": 21.0}, "method": "One cell of this glass, which learned potentials quenched from the melt and DFT then relaxed. One cell's values scatter about the glass's. Springs kept the hot anions from pairing. So fast a quench leaves more disorder than a real glass has, and the composition may really crystallise or unmix. VASP then calculated the cells in r²SCAN+rVV10 at one k-point, without spin. A cell counts as relaxed if no force is over 0.15 eV/Å. A learned potential proposes how the ions follow a strain or a field, and directions in which it slides are pinned. That can leave one cell's modulus a fifth too high. The moduli are Voigt's averages, an upper bound. Neighbours are counted within 1.32 times the cation's usual distance to its three nearest anions, and their means are over the cations. The mean bond length averages each kind of bond's median. The formation energy is from the elements' crystals and molecules, whose runs had their own cutoff and k-meshes, with no correction. The electrons' responses are plain r²SCAN's. The spectrum is of independent electrons on a finer mesh, with the empty bands raised by HSE06's shift. Tauc's line is fitted where α is 30,000 to 200,000 per cm, and no gap is given where it ends well below the cells' lowest transitions. The index is at 633 nm, from ε∞ in a finite field, with that spectrum's dispersion.", "check_against_measurements": {"summary": "Against measurements on dense films and bulk glasses of oxides and oxynitrides, this method's mean error, and its root-mean-square error in a change, were: density 1% low and 5% (45 cases); Young's modulus 18% low and 21% (29 cases); index 1% high and 3% (34 cases); dielectric constant κ 3% low and 37% (76 cases); Tauc gap 13% low and 23% (31 cases, and 1 with no value). Over amorphous materials of all sorts, they were 1% high and 2% for 50 bond lengths, and 1% high and 13% for 53 coordination numbers. No formation energy or thermal conductivity was compared.", "properties": {"density": {"bar": "met", "least_change_taken_as_resolved": "12%"}, "Young's modulus": {"bar": "missed, with an error in a change of 21% (23% among films), against a bar of 11% and 64% for predicting no change", "least_change_taken_as_resolved": "26%"}, "refractive index": {"bar": "missed, with an error in a change of 4.1% among films, against a bar of 3.5% and 19% for predicting no change", "least_change_taken_as_resolved": "7%"}, "dielectric constant κ": {"bar": "missed, with an error in a change of 37% (45% among films), against a bar of 15% and 90% for predicting no change", "least_change_taken_as_resolved": "57%"}, "Tauc gap": {"bar": "missed, with an error in a change of 23%, against a bar of 9% and 39% for predicting no change", "least_change_taken_as_resolved": "26%"}, "mean bond length": {"bar": "missed, with an error in a change of 2.7% among films, against a bar of 2% and 22% for predicting no change", "least_change_taken_as_resolved": "4%"}, "mean coordination number": {"bar": "missed, with an error in a change of 13% (15% among films), against a bar of 10% and 69% for predicting no change", "least_change_taken_as_resolved": "17%"}}}, "known_limit": "In the comparison with measurements, five of nine films with much La or Zr had a calculated κ of 1.6 to 1.8 times the measured one, though two of LaLuO₃ had a third too little. So a rise in κ that comes from adding either may not be real.", "atoms_in_the_cell": {"O": 68, "Si": 10, "Ti": 3, "Zr": 21}, "density_g_per_cm3": 4.484, "youngs_modulus_gpa": 110.899, "mean_coordination": 5.559, "mean_bond_length_angstrom": 2.0, "formation_energy_ev_per_atom": -3.391, "static_dielectric_constant": 17.759, "refractive_index": 2.021, "tauc_gap_ev": 4.448, "bulk_modulus_gpa": 86.34, "shear_modulus_gpa": 43.12, "electronic_dielectric_constant": 3.958, "hse06_gap_between_levels_at_gamma_ev": 4.927, "failures": [], "structure_from_the_learned_potential": {"cubic_cell_side_angstrom": 10.859, "positions_angstrom": {"O": [[7.616, 8.063, 4.716], [4.343, 1.155, 3.47], [9.343, 1.027, 4.723], [1.55, 0.456, 10.054], [8.426, 4.047, 6.526], [10.042, 7.586, 3.299], [4.767, 5.117, 10.79], [5.314, 7.205, 9.124], [6.943, 5.057, 8.424], [2.274, 4.327, 0.085], [7.063, 10.486, 9.836], [10.139, 3.611, 3.98], [5.091, 3.046, 9.241], [3.793, 5.226, 7.604], [9.78, 7.038, 6.302], [0.201, 8.763, 8.676], [7.413, 3.802, 1.097], [6.989, 6.152, 0.104], [5.887, 0.385, 1.315], [6.867, 0.111, 4.359], [3.971, 6.734, 4.207], [8.016, 1.869, 2.557], [6.207, 7.283, 2.628], [1.035, 1.296, 7.091], [7.043, 8.797, 0.893], [9.077, 5.057, 9.971], [8.349, 9.3, 7.366], [7.984, 5.467, 3.608], [0.717, 5.683, 4.808], [3.855, 10.269, 5.219], [5.148, 7.575, 6.308], [3.822, 9.081, 2.83], [5.347, 4.775, 3.099], [5.997, 4.938, 5.95], [2.13, 7.659, 6.275], [10.134, 1.02, 1.096], [4.766, 9.209, 0.028], [2.182, 6.744, 8.789], [1.887, 3.687, 6.22], [9.886, 9.268, 0.539], [6.413, 2.262, 7.053], [1.746, 7.697, 3.159], [1.374, 9.741, 4.902], [2.257, 2.779, 8.605], [4.396, 0.625, 9.766], [9.888, 0.514, 8.799], [3.682, 6.697, 1.61], [7.545, 2.314, 9.857], [8.838, 10.228, 2.717], [7.519, 6.962, 6.945], [3.043, 9.522, 8.537], [2.36, 3.81, 2.927], [5.438, 10.622, 7.209], [9.957, 4.021, 1.447], [0.142, 5.224, 7.918], [9.107, 6.831, 1.265], [9.841, 9.248, 5.457], [1.909, 8.597, 10.82], [0.693, 5.828, 1.794], [0.702, 9.949, 2.317], [3.713, 1.857, 6.427], [1.318, 1.334, 4.328], [0.249, 6.835, 10.426], [6.662, 2.758, 4.762], [3.178, 0.407, 1.408], [4.705, 2.734, 1.368], [10.631, 2.882, 10.064], [8.645, 7.483, 9.408]], "Si": [[10.17, 10.417, 1.654], [6.179, 10.03, 0.279], [2.347, 2.339, 7.035], [3.355, 7.563, 2.987], [8.542, 8.195, 6.149], [4.545, 1.192, 1.826], [1.234, 7.83, 9.504], [8.192, 0.664, 3.65], [6.913, 3.572, 6.188], [8.537, 6.471, 10.634]], "Ti": [[3.094, 10.301, 10.195], [5.79, 6.366, 7.638], [0.514, 1.479, 9.092]], "Zr": [[5.329, 7.246, 0.389], [10.037, 5.393, 3.142], [5.339, 0.917, 5.471], [8.956, 2.492, 0.54], [3.761, 4.491, 1.79], [5.927, 6.505, 4.532], [8.019, 8.123, 2.652], [1.151, 3.358, 4.35], [2.653, 10.612, 3.433], [6.575, 4.136, 10.15], [0.507, 7.841, 4.958], [1.828, 5.773, 6.96], [0.302, 4.784, 10.853], [9.2, 9.475, 9.117], [9.0, 5.584, 7.7], [6.011, 1.146, 8.756], [3.53, 4.257, 9.317], [0.475, 7.834, 1.451], [3.891, 9.08, 6.798], [0.027, 0.179, 5.573], [7.064, 3.774, 3.041]]}}, "structure_relaxed_by_dft": {"cubic_cell_side_angstrom": 10.828, "positions_angstrom": {"O": [[7.628, 7.998, 4.659], [4.382, 1.18, 3.495], [9.315, 1.055, 4.712], [1.497, 0.411, 10.066], [8.45, 4.012, 6.485], [9.987, 7.447, 3.296], [4.74, 5.107, 10.793], [5.281, 7.18, 9.098], [6.938, 5.041, 8.377], [2.268, 4.3, 0.087], [7.043, 10.475, 9.782], [10.136, 3.712, 4.013], [5.059, 3.059, 9.223], [3.855, 5.245, 7.554], [9.799, 6.981, 6.257], [0.208, 8.721, 8.67], [7.44, 3.849, 1.076], [6.947, 6.15, 0.054], [5.876, 0.394, 1.312], [6.862, 0.064, 4.329], [4.008, 6.931, 4.246], [7.955, 1.848, 2.512], [6.203, 7.292, 2.577], [1.104, 1.239, 7.121], [7.029, 8.786, 0.839], [9.032, 5.023, 9.927], [8.329, 9.251, 7.318], [7.755, 5.265, 3.531], [0.982, 5.677, 4.998], [3.834, 10.254, 5.209], [5.193, 7.58, 6.311], [3.713, 9.166, 2.745], [5.128, 4.869, 3.156], [6.002, 4.909, 5.913], [2.145, 7.713, 6.332], [10.074, 0.946, 0.99], [4.736, 9.195, 0.035], [2.227, 6.695, 8.834], [1.923, 3.651, 6.283], [9.834, 9.153, 0.603], [6.438, 2.266, 7.019], [1.726, 7.629, 3.169], [1.364, 9.741, 4.877], [2.283, 2.759, 8.642], [4.385, 0.628, 9.765], [9.866, 0.497, 8.671], [3.643, 6.72, 1.632], [7.503, 2.311, 9.816], [8.835, 10.205, 2.723], [7.538, 6.903, 6.882], [3.036, 9.508, 8.54], [2.379, 3.637, 2.887], [5.442, 10.585, 7.201], [9.938, 3.94, 1.385], [0.181, 5.2, 7.982], [9.038, 6.75, 1.25], [9.828, 9.201, 5.413], [1.905, 8.562, 10.827], [0.664, 5.734, 1.801], [0.718, 9.924, 2.328], [3.777, 1.845, 6.485], [1.293, 1.414, 4.4], [0.241, 6.798, 10.412], [6.648, 2.728, 4.713], [3.161, 0.57, 1.414], [4.899, 2.817, 1.539], [10.567, 2.85, 9.994], [8.638, 7.45, 9.342]], "Si": [[10.158, 10.359, 1.65], [6.152, 10.024, 0.251], [2.392, 2.302, 7.071], [3.34, 7.638, 2.989], [8.546, 8.14, 6.1], [4.57, 1.237, 1.854], [1.246, 7.792, 9.503], [8.173, 0.674, 3.635], [6.934, 3.555, 6.124], [8.498, 6.445, 10.567]], "Ti": [[3.07, 10.273, 10.186], [5.754, 6.344, 7.605], [0.512, 1.451, 9.065]], "Zr": [[5.303, 7.242, 0.392], [9.752, 5.29, 2.965], [5.357, 0.891, 5.462], [8.892, 2.443, 0.517], [3.635, 4.555, 1.772], [5.945, 6.473, 4.496], [8.012, 8.145, 2.601], [1.181, 3.51, 4.394], [2.609, 10.706, 3.455], [6.564, 4.142, 10.106], [0.54, 7.809, 4.954], [1.845, 5.757, 6.954], [0.3, 4.738, 10.764], [9.158, 9.446, 9.065], [8.995, 5.549, 7.663], [5.97, 1.158, 8.699], [3.523, 4.298, 9.28], [0.476, 7.749, 1.471], [3.849, 9.026, 6.767], [0.026, 0.209, 5.59], [6.671, 3.626, 2.886]]}}, "run_times": ["melt and quench on the learned potential PET-MAD-S 1.6 (with VASP's single points, to correct its pressure), 6 runs (99 to 102 atoms): 7,340 to 8,301 s each on 4 vCPUs (AMD EPYC).", "r²SCAN+rVV10 relaxation in VASP, 6 runs (99 to 102 atoms): 420 to 1,810 s each on 16 vCPUs (AMD EPYC, Intel Xeon).", "r²SCAN response to a field in VASP, 4 runs (99 to 102 atoms): 1,291 to 2,458 s each on 16 vCPUs (AMD EPYC, Intel Xeon).", "r²SCAN+rVV10 force constants in VASP, 4 runs (99 to 102 atoms): 514 to 692 s each on 16 vCPUs (AMD EPYC, Intel Xeon).", "r²SCAN+rVV10 elastic constants in VASP, 6 runs (99 to 102 atoms): 1,126 to 1,394 s each on 16 vCPUs (AMD EPYC, Intel Xeon).", "HSE06 levels in VASP, 4 runs (99 to 102 atoms): 257 to 290 s each on 16 vCPUs (AMD EPYC).", "r²SCAN optical spectrum in VASP, 4 runs (99 to 102 atoms): 538 to 1,188 s each on 16 vCPUs (AMD EPYC, Intel Xeon)."]}